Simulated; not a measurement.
{"formula": "CuAs3O8", "space_group": "C2/m", "property": "effective masses", "method": {"name": "r²SCAN without spin–orbit coupling or phonons, as the bare bands' conductivity masses, averaged over each edge's carriers at 300 K", "program": "The DFT code and BoltzTraP2 26.3.1"}, "notes": ["A carrier's mass is the harmonic mean over directions.", "The distance to the next band is the least at one k-point, among the states within 0.1 eV of the edge.", "Coordinates of k are in the reciprocal axes of the conventional cell.", "The remaining notes are on the crystal's structure and ground state.", "r²SCAN binds monovalent Cu in oxides too weakly against divalent Cu and the metal, by about 0.1 eV for each Cu atom in our test against measurement. So it makes Cu₂O unstable against CuO and Cu, though the real one is stable.", "r²SCAN puts Cu's and Ag's filled d levels too high, so such a compound's gap is typically 0.8 to 1.5 eV too narrow, and can close."], "caution": "Some of these results are doubtful; see the notes after them.", "values": {"electron_mass_mₑ": 0.75, "electron_masses_by_direction_mₑ": {"along b": 0.54, "at 13° from the normal to the bc plane": 0.8, "at 13° from c": 1.1}, "electron_density_of_states_mass_mₑ": 1.2, "effective_density_of_conduction_states_at_300_K_per_cm3": 3.3e+19, "conduction_bottom_at": "near k = (0.13, 0, −0.21)", "distance_to_the_next_conduction_band_eV": 1.95, "hole_mass_mₑ": 5.7, "hole_masses_by_direction_mₑ": {"at 19° from [10−1]": 3.8, "along b": 5.4, "at 16° from [101]": 12}, "hole_density_of_states_mass_mₑ": 13, "effective_density_of_valence_states_at_300_K_per_cm3": 1.1e+21, "valence_top_at": "near k = (0, 0.36, 0.5)", "distance_to_the_next_valence_band_eV": 0.24}, "structure": {"cell": {"a": 8.058, "b": 5.256, "c": 7.549, "beta": 98.7}, "sites": [["Cu", "2a", 0, 0, 0], ["As", "2c", 0, 0, 0.5], ["As", "4i", 0.3257, 0, 0.2958], ["O", "4i", 0.2212, 0, 0.4775], ["O", "4i", 0.2253, 0, 0.0906], ["O", "8j", 0.0401, 0.2421, 0.6785]], "relaxed_in": "r²SCAN", "starting_structure": "a calculated one from the Open Quantum Materials Database"}, "ground_state": {"method": "r²SCAN", "program": "dft", "energy_above_hull_meV_per_atom": 100, "magnetic_order": "none"}, "notes_on_the_results": {"notes": ["HSE06 puts the conduction bottom at Γ, so the electrons' masses may differ from these.", "The gap of these bands, 0.14 eV, is well under HSE06's with spin–orbit coupling, 0.96, so their edges may be other states than the real ones, or have other shapes.", "The remaining notes are on the crystal's structure and ground state.", "The crystal's relaxation moved far from the starting structure."], "on_the_method": {"known_error": "We have no test on bands as narrow as its holes', whose masses depend strongly on the functional, and whose real carriers often hop as small polarons."}}, "run_times": {"this_property": ["r²SCAN single point with band energies, 5 runs (12 atoms, 144 k-points): from 8 s (bands at 296 k-points) to 13 s (bands at 320 k-points) on 16 vCPUs (AMD EPYC), summing to 54 s.", "r²SCAN single point with band energies (12 atoms, 144 k-points, bands at 2 k-points): 10 s on 4 vCPUs (Intel Xeon).", "BoltzTraP2, band interpolation and Boltzmann transport (12 atoms, 3 bands, 618 irreducible k-points): 9 s on 4 vCPUs (AMD EPYC).", "Together these used 16 vCPU-minutes."]}}